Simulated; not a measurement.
{"material": "amorphous Sn₅₃In₄₇ oxide", "family": "amorphous oxide semiconductors", "design": {"base": "Sn", "second": "In", "second_percent": 47, "third": null, "third_percent": 0, "fourth": null, "fourth_percent": 0}, "nominal_atomic_percent": {"In": 17.0, "O": 63.83, "Sn": 19.17}, "method": "One cell of this glass, which learned potentials quenched from the melt and DFT then relaxed. One cell's values scatter about the glass's. Springs kept the hot anions from pairing. So fast a quench leaves more disorder than a real glass has, and the composition may really crystallise or unmix. VASP then calculated the cells in r²SCAN+rVV10 at one k-point, without spin. A cell counts as relaxed if no force is over 0.15 eV/Å. A learned potential proposes how the ions follow a strain or a field, and directions in which it slides are pinned. That can leave one cell's modulus a fifth too high. The moduli are Voigt's averages, an upper bound. Neighbours are counted within 1.32 times the cation's usual distance to its three nearest anions, and their means are over the cations. The mean bond length averages each kind of bond's median. The formation energy is from the elements' crystals and molecules, whose runs had their own cutoff and k-meshes, with no correction. The electrons' responses are plain r²SCAN's. ε∞ is from our DFT code, by perturbation theory on a 3×3×3 mesh, with the cells as VASP had relaxed them. The ions' part of κ is VASP's, with Born charges from a finite field at one k-point. The spectrum is VASP's, of independent electrons on a 3×3×3 mesh, with the empty bands raised by HSE06's shift. Tauc's line is fitted where α is 30,000 to 200,000 per cm, and no gap is given where it ends well below the cells' lowest transitions. The index is at 633 nm, from our DFT code's ε∞, with that spectrum's dispersion.", "check_against_measurements": {"summary": "Against measurements on dense films and bulk glasses of oxides and oxynitrides, this method's mean error, and its root-mean-square error in a change, were: density 1% low and 5% (45 cases); Young's modulus 18% low and 21% (29 cases); index 1% high and 3% (34 cases); dielectric constant κ 3% low and 37% (76 cases); Tauc gap 13% low and 23% (31 cases, and 1 with no value). Over amorphous materials of all sorts, they were 1% high and 2% for 50 bond lengths, and 1% high and 13% for 53 coordination numbers. No formation energy or thermal conductivity was compared. Those cases had ε∞ from VASP's finite field at one k-point, so the index and κ with our DFT code's ε∞ haven't been compared with measurements.", "properties": {"density": {"bar": "met", "least_change_taken_as_resolved": "12%"}, "Young's modulus": {"bar": "missed, with an error in a change of 21% (23% among films), against a bar of 11% and 64% for predicting no change", "least_change_taken_as_resolved": "26%"}, "refractive index": {"bar": "missed, with an error in a change of 4.1% among films, against a bar of 3.5% and 19% for predicting no change", "least_change_taken_as_resolved": "7%"}, "dielectric constant κ": {"bar": "missed, with an error in a change of 37% (45% among films), against a bar of 15% and 90% for predicting no change", "least_change_taken_as_resolved": "57%"}, "mean bond length": {"bar": "missed, with an error in a change of 2.7% among films, against a bar of 2% and 22% for predicting no change", "least_change_taken_as_resolved": "4%"}, "mean coordination number": {"bar": "missed, with an error in a change of 13% (15% among films), against a bar of 10% and 69% for predicting no change", "least_change_taken_as_resolved": "17%"}}}, "atoms_in_the_cell": {"In": 16, "O": 62, "Sn": 19}, "density_g_per_cm3": 6.958, "youngs_modulus_gpa": 135.378, "mean_coordination": 5.971, "mean_bond_length_angstrom": 2.123, "formation_energy_ev_per_atom": -1.788, "static_dielectric_constant": 16.102, "refractive_index": 2.222, "bulk_modulus_gpa": 131.743, "shear_modulus_gpa": 50.942, "electronic_dielectric_constant": 4.576, "hse06_gap_between_levels_at_gamma_ev": 1.908, "failures": [], "structure_from_the_learned_potential": {"cubic_cell_side_angstrom": 10.691, "positions_angstrom": {"In": [[1.037, 10.321, 7.192], [10.078, 8.06, 1.006], [9.963, 4.646, 6.253], [9.358, 1.164, 0.973], [2.613, 6.759, 6.129], [4.034, 5.135, 8.585], [3.319, 10.468, 4.899], [6.914, 8.876, 10.174], [5.498, 8.177, 6.713], [8.658, 6.404, 3.642], [4.27, 0.541, 8.649], [7.473, 6.023, 9.013], [1.278, 5.112, 3.161], [6.431, 2.721, 9.838], [6.254, 0.731, 6.073], [3.422, 2.862, 0.548]], "O": [[2.529, 10.009, 8.61], [9.498, 8.594, 2.975], [2.308, 3.668, 4.254], [3.236, 4.734, 6.737], [2.832, 2.005, 7.942], [7.737, 4.351, 10.259], [0.498, 1.52, 2.36], [4.932, 4.139, 10.33], [6.37, 5.293, 2.477], [6.177, 6.882, 10.394], [8.12, 0.35, 7.109], [4.988, 9.417, 9.552], [4.1, 9.694, 3.116], [10.09, 2.787, 10.055], [1.887, 8.971, 5.81], [4.048, 1.87, 5.166], [6.168, 0.286, 3.803], [1.297, 7.089, 1.576], [8.408, 3.479, 7.325], [2.331, 4.158, 9.671], [3.53, 6.448, 10.467], [7.016, 7.692, 3.252], [9.56, 2.664, 4.775], [3.385, 1.452, 2.275], [6.71, 2.547, 5.297], [9.4, 7.656, 5.415], [3.626, 4.373, 1.987], [1.996, 1.524, 10.552], [6.533, 6.458, 5.82], [8.738, 3.02, 1.837], [3.87, 7.259, 7.906], [8.9, 6.109, 7.563], [0.818, 4.367, 1.289], [4.252, 7.608, 5.075], [10.384, 5.408, 4.364], [7.967, 1.184, 9.997], [0.792, 6.28, 6.959], [8.867, 7.84, 10.011], [4.632, 10.185, 6.591], [1.555, 1.072, 5.471], [10.573, 10.149, 0.634], [7.159, 8.351, 8.016], [1.347, 7.555, 9.592], [0.009, 1.043, 8.278], [10.119, 10.182, 5.323], [10.469, 5.544, 9.822], [9.289, 6.118, 1.658], [7.093, 9.366, 5.42], [4.33, 6.963, 2.362], [1.448, 9.671, 3.155], [5.015, 4.611, 4.743], [5.925, 2.512, 2.547], [4.969, 1.37, 0.082], [1.814, 7.064, 4.041], [8.701, 0.682, 3.105], [0.723, 3.391, 7.124], [10.209, 8.98, 7.823], [5.835, 1.776, 8.04], [7.904, 4.643, 4.559], [2.838, 9.328, 0.757], [6.024, 4.792, 7.99], [6.827, 9.957, 1.373]], "Sn": [[1.588, 5.786, 0.02], [5.55, 6.473, 3.984], [6.624, 4.398, 6.135], [10.565, 1.113, 4.212], [5.16, 5.683, 0.986], [1.146, 2.585, 8.993], [10.415, 7.087, 8.441], [1.652, 0.205, 1.369], [8.588, 9.079, 6.679], [4.24, 3.171, 3.574], [9.475, 4.429, 0.58], [5.241, 0.5, 2.007], [2.482, 2.929, 6.152], [0.297, 8.489, 4.504], [7.596, 9.603, 3.379], [8.856, 1.782, 8.263], [3.232, 8.399, 9.562], [2.821, 8.212, 2.528], [7.814, 2.779, 3.613]]}}, "structure_relaxed_by_dft": {"cubic_cell_side_angstrom": 10.666, "positions_angstrom": {"In": [[1.036, 10.289, 7.182], [10.061, 8.046, 0.991], [9.944, 4.647, 6.214], [9.321, 1.152, 0.971], [2.61, 6.745, 6.113], [4.026, 5.126, 8.567], [3.318, 10.426, 4.891], [6.914, 8.874, 10.144], [5.484, 8.159, 6.702], [8.635, 6.387, 3.609], [4.259, 0.537, 8.63], [7.451, 6.018, 8.993], [1.303, 5.084, 3.146], [6.41, 2.714, 9.823], [6.222, 0.738, 6.052], [3.4, 2.867, 0.55]], "O": [[2.519, 9.98, 8.597], [9.478, 8.578, 2.96], [2.3, 3.634, 4.247], [3.224, 4.723, 6.722], [2.828, 2.0, 7.931], [7.71, 4.34, 10.235], [0.489, 1.523, 2.358], [4.918, 4.13, 10.319], [6.374, 5.269, 2.487], [6.168, 6.881, 10.388], [8.095, 0.35, 7.077], [4.978, 9.396, 9.542], [4.094, 9.672, 3.093], [10.056, 2.765, 10.039], [1.881, 8.936, 5.798], [4.055, 1.853, 5.168], [6.138, 0.287, 3.801], [1.297, 7.077, 1.565], [8.388, 3.477, 7.31], [2.321, 4.149, 9.641], [3.527, 6.436, 10.454], [6.99, 7.682, 3.232], [9.556, 2.672, 4.761], [3.369, 1.455, 2.282], [6.693, 2.549, 5.278], [9.368, 7.627, 5.396], [3.608, 4.377, 1.999], [1.988, 1.517, 10.523], [6.518, 6.447, 5.819], [8.706, 3.015, 1.826], [3.863, 7.24, 7.891], [8.87, 6.089, 7.535], [0.824, 4.343, 1.278], [4.24, 7.608, 5.056], [10.375, 5.407, 4.326], [7.931, 1.152, 9.972], [0.789, 6.269, 6.931], [8.854, 7.827, 9.976], [4.613, 10.159, 6.592], [1.556, 1.061, 5.461], [10.548, 10.127, 0.626], [7.142, 8.337, 8.005], [1.346, 7.53, 9.561], [10.666, 1.041, 8.246], [10.087, 10.151, 5.311], [10.448, 5.513, 9.783], [9.267, 6.106, 1.633], [7.065, 9.336, 5.402], [4.33, 6.945, 2.359], [1.44, 9.652, 3.149], [5.004, 4.604, 4.74], [5.914, 2.505, 2.529], [4.947, 1.361, 0.084], [1.822, 7.043, 4.021], [8.677, 0.683, 3.112], [0.717, 3.385, 7.103], [10.185, 8.953, 7.803], [5.822, 1.783, 8.02], [7.907, 4.641, 4.563], [2.821, 9.305, 0.753], [6.006, 4.777, 7.983], [6.825, 9.947, 1.367]], "Sn": [[1.585, 5.77, 0.016], [5.541, 6.46, 3.985], [6.623, 4.39, 6.134], [10.543, 1.106, 4.209], [5.165, 5.673, 0.993], [1.133, 2.58, 8.97], [10.384, 7.062, 8.416], [1.645, 0.212, 1.37], [8.564, 9.054, 6.659], [4.238, 3.157, 3.574], [9.453, 4.413, 0.572], [5.225, 0.501, 2.0], [2.48, 2.914, 6.142], [0.293, 8.451, 4.492], [7.575, 9.583, 3.372], [8.82, 1.774, 8.24], [3.228, 8.377, 9.545], [2.821, 8.191, 2.516], [7.801, 2.785, 3.605]]}}, "run_times": ["melt and quench on the learned potential PET-MAD-S 1.6, 3 runs (97 atoms): 3,631 to 4,503 s each on 16 vCPUs (AMD EPYC, Intel Xeon).", "r²SCAN response to a field in our DFT code, 4 runs (97 to 102 atoms): 26 to 31 s each on one H100."]}